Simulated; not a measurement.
{"formula": "RbF2", "space_group": "I4/mmm", "property": "magnetocrystalline anisotropy and orbital moments", "method": {"name": "r²SCAN with spin–orbit coupling, by second variation with a local stand-in for r²SCAN's exchange–correlation kernel in the spins' response", "program": "dft", "known_error": "Our tests hardly cover such a crystal, and so don't give its error."}, "notes": ["These values belong to the calculated collinear order, which may well not be the real one, and another order would have others.", "Orbital moments are means over a site's atoms, within atomic spheres, in second variation, and positive where parallel to the atom's spin.", "The finest k-mesh has 784 points, with 74 empty bands and a smearing of 0.05 eV.", "The anisotropy is for 0 K, and includes the dipolar energy. We haven't tested the orbital moments against measurements.", "The remaining notes are on the crystal's structure and ground state.", "Where the moments lie on non-metals, the gap in r²SCAN can be far narrower than a hybrid functional's.", "r²SCAN can choose the wrong magnetic order, or give one to a crystal that really has none."], "caution": "Some of these results are doubtful; see the notes after them.", "values": {"anisotropy_constant_MJ_per_m3": 0.042, "anisotropy_energy_meV_per_magnetic_atom": 0.0077, "easy_axis": "[014]", "hard_axis": "[0 1 −0.07]", "direction_is_clear_of_the_known_error": false, "orbital_moments_μB": {"spins along [014]": {"F": 0.0}, "spins along a": {"F": 0.004}}}, "structure": {"cell": {"a": 3.888, "c": 7.641}, "sites": [["Rb", "2a", 0, 0, 0], ["F", "4e", 0, 0, 0.3724]], "relaxed_in": "r²SCAN", "starting_structure": "a calculated one from the Alexandria database"}, "ground_state": {"method": "r²SCAN", "program": "dft", "energy_above_hull_meV_per_atom": 0, "magnetic_order": "antiferromagnetic", "kind_of_order_is_decided_in_this_method": false}, "notes_on_the_results": {"notes": ["In the calculated order, spins are parallel out to 1.95 Å, and opposed in half of the F–F pairs at 3.33 Å and in half at 3.89 Å. The real crystal's pattern can be another.", "These values may be far off, even in sign, since it is an insulator in which F's moment isn't that of a d shell.", "Spin–orbit coupling is added to the collinear state by second variation. In r²SCAN the spin moments within atomic spheres are F ±0.48 μB. Without spin–orbit coupling, and on a rough k-mesh, the gap is about 2.4 eV.", "The easiest direction comes out as [014]. Spins along a cost 0.0077 meV per magnetic atom more, and along [0 1 −0.07], the hardest, 0.0100. The barrier between the first two is K = 0.042 MJ/m³. K is less than semilocal functionals usually miss by in an insulator, so which direction is easier isn't settled. The order has less symmetry than the crystal, and this is for the domain whose spins are reversed by the shortest step along b and kept by that along a.", "In meV per magnetic atom, the energy along a less that along [014] is made of +0.0052 from spin–orbit coupling in second variation and +0.0024 from the dipolar fields of every atom's moment, an anion's too (without a sample's shape). Half the change in each element's spin–orbit energy is Rb −0.0002, F +0.0054. That splits what two elements cause together equally between them, and would add up to the first part if second order were exact.", "The remaining notes are on the crystal's structure and ground state.", "The magnetic order is undecided, since the lowest states are too close to rank with confidence.", "The gap depends on the order: in r²SCAN and on the same k-points, another state, with a net moment of 1.0 μB per formula unit, has a gap that is 0.14 eV narrower."]}, "run_times": {"this_property": ["r²SCAN single point with force-theorem magnetic anisotropy (6 atoms, 98 k-points, spin-polarised): 34 s on 4 vCPUs (Intel Xeon).", "r²SCAN single point with force-theorem magnetic anisotropy (6 atoms, 98 k-points, 784-point k-mesh for the non-self-consistent bands, spin-polarised): 20 s on 16 vCPUs (Intel Xeon).", "pymatgen, Ewald sums of magnetic dipoles: 1 s on 4 vCPUs (Intel Xeon).", "Together these used 7.7 vCPU-minutes."]}}